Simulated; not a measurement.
{"formula": "Y2Pd2Si3", "space_group": "Cmcm", "property": "electric field gradients and quadrupole couplings", "method": {"name": "r²SCAN", "program": "our DFT code", "known_error": "In our tests on 74 crystals, 83 quadrupole couplings of various elements lay typically 10% from the measured ones, and within 25% four times in five, though small ones can be far off."}, "notes": ["The gradients are for atoms at rest. Vzz is the tensor's principal value of largest size. A coupling is the size of eQVzz/h, for the isotope's tabulated quadrupole moment Q (Stone, IAEA, INDC(NDS)-0833, 2021). A site's number counts its element's sites in the structure's order.", "The gradient at Pd is what is left of large parts that cancel. In our repeats of gradients over 0.3 × 10²¹ V/m² that passed our other checks, our DFT code's and VASP's sizes differed by over a quarter at 3 of 36 sites of Pd and 12 of 55 of Pt."], "caution": "Some of these results are doubtful; see the notes after them.", "values": {"sites": {"Y1": {"Vzz_1e21_V_per_m2": 1.27, "asymmetry": 0.68}, "Y2": {"Vzz_1e21_V_per_m2": 2.04, "asymmetry": 0.34}, "Pd": {"Vzz_1e21_V_per_m2": -3.9, "asymmetry": 0.1, "Vzz_axis": "at 41° to its shortest bond (to Si)", "isotope": "105Pd", "quadrupole_coupling_size_MHz": 62.2, "highest_NQR_line_MHz": 18.6}, "Si1": {"Vzz_1e21_V_per_m2": -1.52, "asymmetry": 0.5}, "Si2": {"Vzz_1e21_V_per_m2": 2.29, "asymmetry": 0.63}}}, "structure": {"cell": {"a": 4.155, "b": 17.666, "c": 6.881}, "sites": [["Y", "4c", 0, 0.0543, 0.25], ["Y", "4c", 0, 0.8457, 0.25], ["Pd", "8f", 0, 0.3077, 0.5486], ["Si", "4c", 0, 0.2248, 0.25], ["Si", "8f", 0, 0.44, 0.0727]], "relaxed_in": "r²SCAN", "starting_structure": "a calculated one from the Alexandria database"}, "ground_state": {"method": "r²SCAN", "program": "our DFT code", "energy_above_hull_meV_per_atom": 30, "magnetic_order": "none"}, "notes_on_the_results": {"notes": ["Among the atoms of Pd, Vzz lies along 2 different directions.", "By Löwdin's projections, Pd's d orbitals hold 9.25 electrons, and dxy + dx²−y² − (dxz + dyz)/2 − dz² is +0.02, with z along the axis of Vzz. These counts move charge from anions to cations, so they compare only between sites with like neighbours, and to about 0.03 electron. A positive imbalance makes Vzz more positive, but uneven p orbitals, which aren't counted, often outweigh it.", "At Y1, Y2, Si1 and Si2, a coarser mesh of k-points may change the gradient by up to a quarter, or by 0.04 × 10²¹ V/m² where it is small."]}, "run_times": {"this_property": ["Our DFT code, r²SCAN single point with electric field gradients, 2 runs (14 atoms): 9 s (360 k-points) and 15 s (750 k-points) on 16 vCPUs (AMD EPYC).", "Our DFT code, r²SCAN single point (14 atoms, 360 k-points): 15 s on 16 vCPUs (AMD EPYC).", "Together these used 10 vCPU-minutes."]}}